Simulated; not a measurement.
{"formula": "C13H13ClN2O", "space_group": "P-1", "property": "effective masses", "method": {"name": "r²SCAN+rVV10 without spin–orbit coupling or phonons, as the bare bands' conductivity masses, averaged over each edge's carriers at 300 K", "program": "The DFT code and BoltzTraP2 26.3.1"}, "notes": ["A carrier's mass is the harmonic mean over directions.", "The distance to the next band is the least at one k-point, among the states within 0.1 eV of the edge.", "A density-of-states mass gives the effective density of states at 300 K, and can lie under the conductivity mass where a band isn't parabolic.", "Coordinates of k are in the reciprocal axes of the conventional cell."], "caution": "The crystal's structure or ground state is in some doubt; see the notes after the results.", "values": {"electron_mass_mₑ": 5.1, "electron_masses_by_direction_mₑ": {"at 2° from a": 2.5, "at 5° from [01−1]": 8.3, "at 20° from [111]": 14}, "electron_density_of_states_mass_mₑ": 4.3, "effective_density_of_conduction_states_at_300_K_per_cm3": 2.2e+20, "conduction_bottom_at": "Γ", "distance_to_the_next_conduction_band_eV": 0.31, "hole_mass_mₑ": 4.9, "hole_masses_by_direction_mₑ": {"at 14° from [1−11]": 2.7, "at 14° from [011]": 6.5, "at 26° from [10−1]": 12}, "hole_density_of_states_mass_mₑ": 4.6, "effective_density_of_valence_states_at_300_K_per_cm3": 2.4e+20, "valence_top_at": "zone-boundary point k = (0, 0.5, −0.5)", "distance_to_the_next_valence_band_eV": 0.07}, "structure": {"cell": {"a": 7.29, "b": 9.248, "c": 9.479, "alpha": 112.89, "beta": 106.2, "gamma": 97.26}, "sites": [["C", "2i", 0.0114, 0.0183, 0.2182], ["C", "2i", 0.0309, 0.8407, 0.7798], ["C", "2i", 0.0416, 0.3047, 0.3678], ["C", "2i", 0.129, 0.0173, 0.3644], ["C", "2i", 0.1562, 0.3077, 0.5112], ["C", "2i", 0.1778, 0.873, 0.3642], ["C", "2i", 0.204, 0.1644, 0.513], ["C", "2i", 0.326, 0.1645, 0.6564], ["C", "2i", 0.3443, 0.7376, 0.5112], ["C", "2i", 0.3738, 0.0251, 0.6557], ["C", "2i", 0.46, 0.738, 0.6501], ["C", "2i", 0.4607, 0.1166, 0.201], ["C", "2i", 0.4966, 0.0223, 0.7997], ["H", "2i", 0.0044, 0.4135, 0.3646], ["H", "2i", 0.0044, 0.7208, 0.1256], ["H", "2i", 0.0469, 0.0921, 0.8967], ["H", "2i", 0.1205, 0.8386, 0.891], ["H", "2i", 0.1636, 0.6334, 0.2129], ["H", "2i", 0.2114, 0.4181, 0.6264], ["H", "2i", 0.2829, 0.5474, 0.9558], ["H", "2i", 0.2856, 0.6278, 0.397], ["H", "2i", 0.386, 0.275, 0.7709], ["H", "2i", 0.3671, 0.1187, 0.0912], ["H", "2i", 0.4432, 0.5996, 0.8963], ["H", "2i", 0.4442, 0.8619, 0.0907], ["H", "2i", 0.4926, 0.6258, 0.6461], ["O", "2i", 0.3112, 0.6078, 0.8967], ["N", "2i", 0.1101, 0.733, 0.2289], ["N", "2i", 0.2983, 0.8785, 0.5087], ["Cl", "2i", 0.2577, 0.4134, 0.1066]], "relaxed_in": "r²SCAN+rVV10", "starting_structure": "a measured one from the Crystallography Open Database"}, "ground_state": {"method": "r²SCAN+rVV10", "program": "dft", "energy_above_hull_meV_per_atom": 169, "magnetic_order": "none"}, "notes_on_the_results": {"notes": ["The remaining notes are on the crystal's structure and ground state.", "In our tests on crystals of molecules, so narrow a gap in r²SCAN+rVV10 was typically 25 to 40% narrower than HSE06's, which may itself be too narrow."], "on_the_method": {"known_error": "We have no test on crystals of molecules or on bands as narrow as its electrons' and holes', whose masses depend strongly on the functional, and whose real carriers often hop as small polarons."}}, "run_times": {"this_property": ["r²SCAN+rVV10 single point with band energies, 5 runs (60 atoms, 24 k-points): from 5 s (bands at 7 k-points) to 93 s (bands at 320 k-points) on 16 vCPUs, summing to 4.1 min.", "BoltzTraP2, band interpolation and Boltzmann transport (60 atoms, 4 bands, 329 irreducible k-points): 5 s on 4 vCPUs (AMD EPYC).", "Together these used 65 vCPU-minutes."]}}